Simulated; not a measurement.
{"formula": "FePd9In2", "space_group": "P4/mmm", "property": "band gap", "method": {"name": "HSE06, without phonons or spin–orbit coupling", "program": "dft", "known_error": "In our tests HSE06 closed several narrow gaps, of up to 0.3 eV, and an optical one of 0.75 eV. A zero can also be false where the real crystal has a lower symmetry."}, "notes": ["The remaining notes are on the crystal's structure and ground state.", "r²SCAN puts the magnetic metals Cr, Fe and Co too low in energy beside many of their compounds, so one that has been made can seem unstable, most of all where that element is among its competing phases.", "r²SCAN can give a metal moments that are too large, or that the real one lacks, and can choose the wrong order."], "caution": "The crystal's structure or ground state is in some doubt; see the notes after the results.", "structure": {"cell": {"a": 3.973, "c": 11.746}, "sites": [["Fe", "1a", 0, 0, 0], ["Pd", "1c", 0.5, 0.5, 0], ["Pd", "2e", 0, 0.5, 0.5], ["Pd", "2h", 0.5, 0.5, 0.328], ["Pd", "4i", 0, 0.5, 0.1559], ["In", "2g", 0, 0, 0.3296]], "relaxed_in": "r²SCAN", "starting_structure": "a calculated one, made by putting other elements into a structure from the Materials Project or the Crystallography Open Database and relaxing it with the learned potential PET-OMat"}, "values": {"band_gap_eV": 0.0}, "ground_state": {"method": "r²SCAN", "program": "dft", "energy_above_hull_meV_per_atom": 22, "band_gap_eV": 0.0, "magnetic_order": "antiferromagnetic", "kind_of_order_is_decided_in_this_method": false}, "notes_on_the_results": {"notes": ["The remaining notes are on the crystal's structure and ground state.", "The magnetic order is undecided, since the lowest states are too close to rank with confidence."]}, "run_times": {"this_property": ["HSE06 single point with band energies (24 atoms, 50 k-points, bands at 11 k-points, spin-polarised): 1.8 min on 32 vCPUs (AMD EPYC).", "HSE06 single point (24 atoms, 50 k-points, spin-polarised): 2.3 min on 16 vCPUs (AMD EPYC).", "Together these used 94 vCPU-minutes."]}}